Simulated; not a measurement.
{"formula": "LaAu2Ga2", "space_group": "I4/mmm", "property": "Mössbauer parameters", "of": {"nucleus": "197Au"}, "method": {"name": "r²SCAN", "program": "dft", "known_error": "Those of linear gold(I) were 11 to 38% too small, and those of square-planar gold(III) up to 1.9 mm/s off, most of all where the measured one is near zero."}, "notes": ["Spin–orbit coupling is left out, which can move the gradients at and beside Au. In our tests it moved some heavy elements' by next to nothing, and Bi's in Bi₂Se₃ by over half.", "The line was fitted to shifts from −1.47 to +2.45 mm/s, so one outside that range may be further off."], "caution": "The crystal's structure or ground state is in some doubt; see the notes after the results.", "values": {"sites": {"Au": {"isomer_shift_mm_per_s": null, "quadrupole_splitting_mm_per_s": -0.09}}}, "structure": {"cell": {"a": 4.415, "c": 10.823}, "sites": [["La", "2a", 0, 0, 0], ["Au", "4e", 0, 0, 0.3738], ["Ga", "4d", 0, 0.5, 0.25]], "relaxed_in": "r²SCAN", "starting_structure": "a calculated one from the Alexandria database"}, "ground_state": {"method": "r²SCAN", "program": "dft", "energy_above_hull_meV_per_atom": 32, "magnetic_order": "none"}, "notes_on_the_results": {"notes": ["The parameters are for atoms at rest. Velocities are for the γ ray of 77.3 keV. The splitting has the sign of eQVzz, for the ground level's tabulated quadrupole moment Q of +547 mb (Stone, IAEA, INDC(NDS)-0833, 2021).", "At Au the isomer shift comes out as +4.49 mm/s.", "At Au, a coarser mesh of k-points changes the quadrupole splitting by 0.06 mm/s.", "So its gradient, in 10²¹ V/m², isn't given as a value: Vzz = −0.85 along c (towards a neighbouring Au) and η = 0.", "By Löwdin's projections in the DFT code, Au's d orbitals hold 9.54 electrons, and dxy + dx²−y² − (dxz + dyz)/2 − dz² is −0.05, with z along the axis of Vzz. These counts move charge from anions to cations, so they compare only between sites with like neighbours, and to about 0.03 electron. A positive imbalance makes Vzz more positive, but uneven p orbitals, which aren't counted, often outweigh it.", "The isomer shift is against a source in Pt, from the density at the nucleus by a straight line that is fitted to the measured shifts of 12 sites. It misses those by nearly a fifth of their range, so the shift isn't given as a value.", "The remaining notes are on the crystal's structure and ground state.", "The crystal lies 32 meV per atom above another structure of this formula, one from Alexandria in space group P4/nmm."]}, "run_times": {"this_property": ["r²SCAN single point with electric field gradients (5 atoms, 4,000 k-points): 38 s on 4 vCPUs (Intel Xeon).", "r²SCAN single point with electric field gradients on a coarser k-mesh as a check (5 atoms, 1,728 k-points): 13 s on 4 vCPUs (Intel Xeon).", "r²SCAN single point (5 atoms, 864 k-points): 17 s on 4 vCPUs (Intel Xeon).", "Together these used 4.5 vCPU-minutes."]}}